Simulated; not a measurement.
{"formula": "CmPoCl", "space_group": "Pnma", "property": "magnetic ground state among collinear orders", "method": {"name": "r²SCAN+rVV10", "program": "dft", "known_error": "On compounds of Ce, Yb and the actinides in our tests, it told rightly whether a magnet has a net moment or is an antiferromagnet in 29 of 41, and gave moments to 30 of 43 that have no magnetic order."}, "notes": ["The moments are spins alone, and a site's is that within a sphere whose radius is about 0.4 of its atom's shortest bond.", "The values with spin–orbit coupling rest on a further run, with no atom moved and the spins started along c. All the others leave it out.", "Nearly all the compounds of Cm and Po from which the hull is built are copies of like elements' compounds, so a missing competing phase is likelier than usual.", "The ground state's band edges weren't searched for again with spin–orbit coupling, so its gap with that may be too wide. The ground state's two gaps alone don't show whether spin–orbit coupling has inverted the bands.", "Without spin–orbit coupling, the gap in r²SCAN+rVV10 of a compound of Pb, Bi or Po can be far wider than the real one, as it is in PbTe and Bi₂Te₃.", "With spin–orbit coupling a gap in r²SCAN+rVV10 is usually too narrow, unless the bands are inverted, so it needn't be nearer the real one than the gap without."], "caution": "Some of these results are doubtful; see the notes after them.", "structure": {"cell": {"a": 7.89, "b": 4.437, "c": 9.438}, "sites": [["Cm", "4c", 0.2298, 0.25, 0.1302], ["Po", "4c", 0.4631, 0.25, 0.8343], ["Cl", "4c", 0.3651, 0.25, 0.442]], "relaxed_in": "r²SCAN+rVV10", "starting_structure": "a guess, made by putting other elements into another crystal's structure, with its cell estimated from like compounds, by learned potentials and a fit to DFT's volumes"}, "values": {"magnetic_order": "antiferromagnetic", "kind_of_order_is_decided_in_this_method": true, "net_moment_μB_per_formula_unit": 0.0, "site_moments_μB": {"Cm": [6.8, -6.8]}, "with_spin_orbit": {"sizes_of_spin_moments_μB": {"Cm": 6.63}}, "without_it_on_the_same_k_points": {"sizes_of_spin_moments_μB": {"Cm": 6.8}}, "list_of_orders": [{"order": "the ground state's order (spins opposed in all of the Cm–Cm pairs at 4.44 Å, none at 4.55 Å and half at 4.91 Å)", "energy_meV_per_magnetic_atom": -0.8}, {"order": "spins opposed in none of the Cm–Cm pairs at 4.44 Å, all at 4.55 Å and all at 4.91 Å", "energy_meV_per_magnetic_atom": -0.5}, {"order": "spins opposed in none of the Cm–Cm pairs at 4.44 Å, all at 4.55 Å and none at 4.91 Å", "energy_meV_per_magnetic_atom": -0.1}, {"order": "spins opposed in all of the Cm–Cm pairs at 4.44 Å, half at 4.55 Å and half at 4.91 Å", "energy_meV_per_magnetic_atom": 0.0}, {"order": "parallel spins", "energy_meV_per_magnetic_atom": 0}]}, "ground_state": {"method": "r²SCAN+rVV10", "program": "dft", "energy_above_hull_meV_per_atom": 16}, "notes_on_the_results": {"notes": ["By their coarse meshes of k-points, the list's energies can be several meV off.", "The crystal lies 16 meV per atom above another structure of this formula, one built by analogy in space group P4/nmm.", "Spins are opposed in all of the Cm–Cm pairs at 4.44 Å and in none at 4.55 Å. The spins form (010) layers 2.2 Å apart, two up and two down.", "This is the lowest state found from ten collinear starts. The list's distances and energies, per Cm, are from rougher runs with fewer k-points, on the structure relaxed from parallel spins. With the full k-points, and relaxed only where that promised a gain, this state lies 0.8 meV per Cm below parallel spins. Relaxing this order promised next to no gain, so its structure is the one to which the parallel start relaxed. The list leaves out further states, from +1.3 up."]}}